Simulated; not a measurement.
{"formula": "Ba3NiOs2O9", "space_group": "P-3m1", "property": "relaxed structure and formation energy", "method": {"name": "r²SCAN+U (U = 2.4 eV on Ni)", "program": "dft", "known_error": "On oxides and halides with a U in our tests, it missed measured formation enthalpies by 0.03 eV per atom and volumes by 1% on average. Its competing phases and elements may have used any of our builds. Put on one zero, their energies agreed within 0.13 meV per atom in nine of ten, but about one magnetic run in fifty ended in another state."}, "notes": ["A learned potential took the relaxation's first steps, and DFT finished it. No distortion of lower symmetry was looked for, except any that an order of spins or orbitals brings, so the crystal may be unstable against one.", "The values with spin–orbit coupling rest on a further run, with no atom moved and the spins started along c. All the others leave it out.", "The hull is built from a list of measured and predicted phases of these elements, in the same method. Most of those were relaxed by a learned potential and then loosely by DFT, which in a few left the potential's cell as it was.", "The energies of the metals with a U, and of O₂, F₂ and Cl₂, each have a shift that is fitted to measured formation enthalpies.", "A label such as Ba1 counts that element's sites, in the structure's order.", "The formation energy is relative to bcc Ba, Ni's fitted energy, hcp Os and O₂'s fitted energy.", "Its gap is called direct or indirect in the zone of the magnetic cell, which is twice as large as the crystal's primitive cell and folds its bands.", "With spin–orbit coupling a gap in r²SCAN+U is usually too narrow, so it needn't be nearer the real one than the gap without.", "The magnetic orders were compared without spin–orbit coupling, which is strong on Os, and can change which is lowest.", "r²SCAN+U can choose the wrong magnetic order, or give one to a crystal that really has none."], "caution": "Some of these results are doubtful; see the notes after them.", "structure": {"cell": {"a": 5.695, "c": 6.987}, "sites": [["Ba", "1a", 0, 0, 0], ["Ba", "2d", "1/3", "2/3", 0.3419], ["Ni", "1b", 0, 0, 0.5], ["Os", "2d", "1/3", "2/3", 0.8336], ["O", "3e", 0.5, 0, 0], ["O", "6i", 0.1726, 0.8274, 0.6758]], "relaxed_in": "r²SCAN+U (U = 2.4 eV on Ni)", "before_relaxation": {"source": "a calculated one, made by putting other elements into a structure from the Materials Project or the Crystallography Open Database and relaxing it with the learned potential PET-OMat", "space_group": "P-3m1", "cell": {"a": 5.749, "c": 7.059}, "sites": [["Ba", "1a", 0, 0, 0], ["Ba", "2d", "1/3", "2/3", 0.3434], ["Ni", "1b", 0, 0, 0.5], ["Os", "2d", "1/3", "2/3", 0.8362], ["O", "3e", 0.5, 0, 0], ["O", "6i", 0.1728, 0.8272, 0.6763]]}}, "values": {"formation_energy_eV_per_atom": -2.166, "energy_above_hull_meV_per_atom": 0, "band_gap_eV": 1.15, "gap_is_direct": true, "least_direct_gap_eV": 1.15, "density_g_per_cm3": 8.42, "volume_Å3_per_atom": 13.08, "magnetic_order": "antiferromagnetic", "kind_of_order_is_decided_in_this_method": true, "net_moment_μB_per_formula_unit": 0.0, "formation_energy_with_spin_orbit_eV_per_atom": -2.168, "band_gap_with_spin_orbit_eV": 0.97, "dimensions_of_bonding": 3, "is_polar": false, "nearest_neighbours_Å": {"Os–O": 1.93, "Ni–O": 2.1, "Ba–O": 2.82}, "neighbours": {"Ba1": "12 O (6 at 2.83 and 6 at 2.85 Å) [BaO₁₂ cuboctahedron]", "Ba2": "12 O (3 at 2.82, 6 at 2.85 and 3 at 2.90 Å) [BaO₁₂ cuboctahedron]", "Ni": "6 O at 2.10 Å [NiO₆ octahedron]", "Os": "6 O (3 at 1.93 and 3 at 2.01 Å) [OsO₆ octahedron]", "O1": "2 Os at 2.01 Å (180° apart) and 4 Ba (2 at 2.85 and 2 at 2.90 Å)", "O2": "1 Os at 1.93 Å, 1 Ni at 2.10 Å (Os–O–Ni 179°) and 4 Ba (1 at 2.82, 1 at 2.83 and 2 at 2.85 Å)"}, "shortest_distances_of_other_pairs_Å": {"Ba–Os": 3.44, "Ba–Ni": 3.47, "Ba–Ba": 3.96}, "lowest_mixture_of_other_formulas": [{"formula": "Ba2NiOsO6", "space_group": "Fm-3m", "share_of_atoms": 0.667, "formation_energy_eV_per_atom": -2.152, "structure_is_from": "our own calculations"}, {"formula": "Ba2OsO5", "space_group": "Pnma", "share_of_atoms": 0.2, "formation_energy_eV_per_atom": -2.35, "structure_is_by_analogy": true}, {"formula": "Ba2Os3O9", "space_group": "I23", "share_of_atoms": 0.117, "formation_energy_eV_per_atom": -1.934, "structure_is_by_analogy": true}, {"formula": "Os", "share_of_atoms": 0.017}], "energy_above_that_mixture_meV_per_atom": -36}, "notes_on_the_results": {"notes": ["Through its 12 O, Ba1 shares faces with 6 Ba, 2 Ni and 6 Os, and corners with 12 Ba. Through its 12 O, Ba2 shares faces with 6 Ba, 3 Ni and 5 Os, and corners with 12 Ba. Through its 6 O, Ni shares faces with 8 Ba, and corners with 6 Os. Through its 6 O, Os shares faces with 8 Ba, and corners with 3 Ni and 3 Os (Os–O–Os 180°).", "The Ba₂NiOsO₆ in the mixture lies 4 meV per atom below a measured form, which is in space group P-3m1 (COD 1528935).", "Another structure of this formula, one from OQMD in space group P6_3/mmc, lies 3 meV per atom above the crystal, which counts as a tie, and its volume is about 4% larger.", "Occupations of the d shells' natural orbitals, out of 1 for each spin, with U = 2.4 eV on Ni: Ni, majority 1.00 × 3, 0.99 × 2 and minority 0.99 × 3, 0.12 × 2.", "Its band edges weren't searched for again with spin–orbit coupling, so its gap with that may be too wide.", "The crystal has moments on Os, which has no U, and in our tests on such compounds the gap in r²SCAN+U was typically a third of HSE06's."]}, "run_times": {"relaxation_and_ground_state": ["r²SCAN+U single point, 19 runs (15 atoms): from 11 s (4×4×4 k-mesh, spin-polarised) to 38 s (72 k-points, spin-polarised, light settings) on 4 vCPUs (Intel Xeon), summing to 7.3 min.", "r²SCAN+U single point, 14 runs (spin-polarised): from 9 s (15 atoms, 243 k-points) to 32 s (15 atoms, 525 k-points) on 16 vCPUs (Intel Xeon), summing to 4.0 min.", "r²SCAN+U search for the lowest filling of the orbitals, 4 runs (15 atoms, 18 k-points, spin-polarised, light settings): 14 to 71 s each on 4 vCPUs (Intel Xeon), summing to 2.8 min.", "r²SCAN+U relaxation, 9 runs (spin-polarised): from 10 s (15 atoms, 5×5×5 k-mesh, 5 steps) to 47 s (30 atoms, 36 k-points, 6 steps) on 16 vCPUs, summing to 3.9 min.", "r²SCAN+U single point (30 atoms, 75 k-points, spin-polarised, light settings): 2.0 min on 16 vCPUs (Intel Xeon).", "r²SCAN+U single point with band energies, 3 runs (30 atoms, spin-polarised): from 13 s (36 k-points, bands at 6 k-points) to 44 s (144 k-points, bands at 16 k-points) on 16 vCPUs (Intel Xeon), summing to 93 s.", "r²SCAN+U+SOC single point with band energies (30 atoms, 36 k-points, bands at 6 k-points): 44 s on 16 vCPUs (Intel Xeon).", "Together these used 3.9 vCPU-hours."]}}